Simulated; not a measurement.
{"film": "amorphous In–Ga–Zn oxide (In:Ga:Zn = 2:3:1)", "defect": "one H in an oxygen vacancy", "series": "Single H atoms in oxygen vacancies in amorphous In–Ga–Zn oxide (In:Ga:Zn = 2:3:1), from site to site", "method": "Plane-wave PAW DFT in our DFT code, at the one k-point (¼, ¼, ¼) and at the film's own fixed lattice. r²SCAN found the structures, with the middle of a smooth cutoff at 330 eV in the searches and then at 540 eV. HSE06, DD-PBE0 and HISS are single points at those structures, at 510 eV. DD-PBE0 has 1/ε∞ = 0.282 of exact exchange, by the film's calculated ε∞, and HISS is a double range-separated hybrid. An even number of electrons was relaxed without spin, and then tested for a lower magnetic state in r²SCAN, but in the hybrids only at saddles with a narrow gap. \"HSE06, relaxed\" is no single point, but has each structure converged again in HSE06. At each charge DFT relaxed starting structures about the site, and for a full shell that stayed there a learned potential proposed more. The lowest form at the site was taken, which needn't be the lowest in the cell. Where hops were searched, it then settled, step by step, into any lower minimum that it reaches with its electrons kept, either over less than 0.2 eV or, if that minimum is no hop away, by a way no higher than its lowest hop. Values are for the settled form unless they say otherwise. Only forms with the H on metal were searched, and a hydroxyl beside trapped electrons may lie lower. Further electrons count as the defect's if a metal within 4.2 Å of the H has a good share of them, so their trap may be a new bond beside it. Some starts at −1 moved metals or an O by 1 to 3 Å to make room for one, and how fast such a form arises is unknown. The learned potential followed up only the first round of those starts, and only where that gave a new or lower form. A formation energy has the Fermi level at the conduction edge, counts O from ½O₂ and H from ½H₂ at rest, and has Kumagai and Oba's correction for a charge's images. A level (q/q′) is the Fermi level at which those charges tie. Levels are counted from the same method's conduction edge in the perfect cell, with its atoms at rest, so a negative one is in the gap and a positive one in the band. That edge is at Γ, from a 2×2×2 mesh. Electrons that spread over more than a quarter of the atoms are the band's, and give no value. Atoms' shares and charges, lengths and harmonic wavenumbers are r²SCAN's. A free energy adds the ideal gas and three modes for each atom that comes or goes, and no other change in the film's vibrations or edges. To see whether the glass itself had relaxed, each full shell's form was undone, with any missing O put back in the best of up to 25 holes. A form one hop away wasn't, and may include such a gain. It's the end of one of the lowest few hops, and others may end lower. In, Ga and Zn count as bonded to O within 2.65, 2.35 and 2.5 Å, and to H within 2.45, 2.2 and 2.25. A bond to O is broken or made if it passes that by 0.15 Å on both sides. Coordinates are in Å from the O, the vacant site, the H or the middle of two H.", "film's_making": "The film is modelled by 8 cubic, periodic and stoichiometric cells of 174 atoms, with no surface and no hydrogen of their own. A learned potential cooled each from a melt, at 10 K/ps from 1,900 to 700 K, at no pressure. r²SCAN relaxed the cells to zero pressure, though a cube keeps a shear stress of about 1 GPa, and aged them: it put a vacancy (neutral, and +2) or a proton at each O, or a hydride beside each metal atom, relaxed, undid that and relaxed again, and kept any form that was over 0.04 eV lower with no O–O or metal–metal bond. A wider search can still find lower ones. A sputtered or ALD film isn't made so, and its structure may differ.", "known_errors": "At 34 sites r²SCAN's search was repeated with twice the effort and another seed. Of their 60 forms, 49 kept their energy within 0.05 eV. Seven came out lower, by up to 0.4 eV (about 30% of r²SCAN's gap), and four higher, by up to 0.75. Forms in five compositions were relaxed again in cells eight times as large, in r²SCAN at the lower cutoff and with no new search. Some bare vacancies then gave their electrons to the band, and fell by 0.4 to 1.5 eV (30% of r²SCAN's gap or more), so the small cell can hold forms that a film wouldn't. They were all three neutral ones whose filled level lay within 0.3 eV of the conduction edge, three of 13 from there to 0.7, and seven of nine at +1 within 0.6, but none of 13 deeper forms. With electrons kept at the defect, 39 levels moved by 0.05 eV (root mean square; 4% of that gap), and 81 formation energies by 0.06, but 20 others, in which more than five atoms move over 0.5 Å, by 0.18 (15%). At the same structures, 16 r²SCAN levels differed in VASP by 0.04 eV, and 40 formation energies by 0.07 (root mean squares; 3 and 5% of the gap). From each method's conduction edge, 29 levels lay on average 0.57 eV higher in r²SCAN than in the RPA with G₀W₀'s edge, and 0.40 higher in HSE06 (19 and 14% of G₀W₀'s gap). DD-PBE0's and HISS's differed from the RPA's by 2 and 5% of it (root mean squares), though their gaps are 17% wider. Those tests were made before starts that rearrange the film were added at −1. With about twice the starts, that form's energy then stayed within 0.05 eV at 11 of 16 sites, fell at two, by up to 0.7 eV (about half of r²SCAN's gap), and rose at three, by up to 0.5. In cells eight times as large, 20 forms with two electrons trapped beside one H were relaxed again too. Five of the nine whose filled level lay over r²SCAN's conduction edge or within 0.3 eV of it gave them to the band, but none of 11 deeper ones. With their electrons kept, their levels moved by 0.05 eV (root mean square; 3% of r²SCAN's gap). ", "lab_check": "We found no measured thermodynamic level or formation energy of this defect in an amorphous film, so those and their trends with composition are unchecked. In crystalline ZnO, r²SCAN makes H on an O site a shallow donor, as is observed. Five of hydrogen's harmonic wavenumbers in crystalline ZnO and In₂O₃ were 5.3% from measured ones in r²SCAN (root mean square, with the stretches' anharmonicity taken out), which just misses our bar of 5%. This defect's two were 8% low and 5% high. HSE06's gap of amorphous InGaZnO₄ is 21% under measured ones, and DD-PBE0's and HISS's are 8 to 9% over.", "cell": {"atoms": "In24 Ga36 Zn12 O102", "side_Å": 12.95, "film's_density_g/cm³": 5.81}, "site": "cell 3, site 137 (InGaZn2), an O that was chosen at random, apart from its cell's others", "that_O_in_the_perfect_film": {"its_metals_(and_how_many_O_each_has)": "Ga at 1.91 Å (5 O), Zn at 1.95 Å (4 O), Zn at 1.98 Å (4 O), In at 2.20 Å (6 O)", "Bader_charge_e": -1.3, "electron's_potential_energy_over_the_mean_at_O_eV": -0.59, "atoms_within_3.5_Å_xyz": "O 0.00 0.00 0.00; Ga 0.01 -1.44 1.25; Zn -1.29 1.39 0.46; Zn 1.55 1.21 0.26; In -0.53 -1.13 -1.81; O -0.83 -2.57 -0.20; O -2.39 0.18 1.52; O 1.71 -2.02 1.05; O 0.32 -0.51 2.98; O 1.01 3.00 -0.31; O -1.98 2.27 -1.16; O -2.84 -0.67 -1.43; O 3.21 0.48 -0.11; O 1.81 -1.73 -2.11; O -0.58 0.36 -3.22; O 1.54 1.98 2.19; In -2.90 -1.73 0.54; O -1.59 -2.13 2.18"}, "cell's_gap_eV": {"r²SCAN": 1.6, "HSE06": 2.73, "DD-PBE0": 3.75, "HISS": 3.66, "HSE06, relaxed": 2.84}, "calculated_static_permittivity_in_the_correction": 12.9, "charges": [{"charge": "+1", "starting_structures": "28", "hydrogen_is": "H on metal", "hydrogen": [{"nearest_O_Å": 2.542, "its_metals": "Zn at 1.65 Å (3 O), Zn at 1.68 Å (3 O)", "Bader_charge_e": -0.45}], "from_the_chosen_site_Å": 0.42, "film's_change": {"furthest_move": "Ga by 0.98 Å", "move_over_0.5_Å": "2 Ga and 1 O", "bonds_broken": "1 Ga–O", "bonds_made": "2 Ga–O"}, "atoms_within_3.5_Å_xyz": "H 0.00 0.00 0.00; Zn 1.39 0.86 0.24; Zn -1.28 1.03 0.33; Ga -0.13 -1.98 1.27; O -0.97 -2.32 -0.33; In -0.64 -1.55 -2.14; O -2.41 -0.15 1.39; O 0.94 2.68 -0.34; O 0.19 -0.92 2.85; O 1.57 -2.42 0.91; O 1.44 1.60 2.14; O 3.05 0.13 -0.13; O -2.06 1.93 -1.23; O -1.47 2.67 1.32; O -0.75 0.05 -3.33", "H's_wavenumbers_cm⁻¹": [1491, 1237, 536], "formation_energy_eV": {"r²SCAN": 3.39, "HSE06": 3.31, "DD-PBE0": 3.73, "HISS": 3.75, "HSE06, relaxed": 3.36}, "of_which_the_images'_correction_in_r²SCAN_eV": 0.09, "a_lower_form_one_hop_away": {"hop": "from H on metal to a hydroxyl", "barrier_in_r²SCAN_eV": 1.63, "formation_energy_eV": {"r²SCAN": 3.35, "HSE06": 3.21, "DD-PBE0": 3.66, "HISS": 3.79, "HSE06, relaxed": 3.31}}, "to_add_for_a_free_energy_eV": {"note": "Those two gases can't be in equilibrium together. In H₂, water sets a far lower potential for O, which wasn't calculated."}}, {"charge": "0", "starting_structures": "10, of which 10 gave electrons to the conduction band", "no_form": "r²SCAN found none here, and the hybrids weren't tried."}, {"charge": "−1", "starting_structures": "71, of which 42 gave electrons to the conduction band, 1 trapped their charge elsewhere in the film and 2 went to another place or bonding", "hydrogen_is": "H on metal", "hydrogen": [{"nearest_O_Å": 2.482, "its_metals": "Zn at 1.64 Å (3 O), Zn at 1.66 Å (3 O)", "Bader_charge_e": -0.45}], "trapped_electrons": {"of_the_highest_filled_level": "Ga with 3 O has 22% (and gains 0.69 e), In with 4 O has 18% (and gains 0.48 e)", "closest_of_those_metals": "Ga–In at 2.69 Å, against 5.22 in the perfect film"}, "from_the_chosen_site_Å": 0.35, "film's_change": {"furthest_move": "Ga by 1.62 Å", "move_over_0.5_Å": "3 Ga, 1 In, 1 Zn and 2 O", "bonds_broken": "2 Ga–O and 1 Zn–O", "bonds_made": "2 Ga–O"}, "atoms_within_3.5_Å_xyz": "H 0.00 0.00 0.00; Zn 1.39 0.88 0.00; Zn -1.19 1.05 0.47; Ga -0.01 -2.00 1.44; O -0.88 -2.32 -0.15; In -0.60 -1.51 -1.97; O -2.29 -0.13 1.57; O 0.97 2.74 -0.27; O -1.98 1.99 -1.08; O 2.95 0.12 -0.61; O 1.53 1.46 2.20; O 1.72 -2.33 1.08; O 0.27 -0.93 3.03; O -0.70 0.13 -3.14; O -1.28 2.67 1.47; O 1.51 -2.02 -2.25; O -2.94 -0.94 -1.43", "H's_wavenumbers_cm⁻¹": [1531, 1300, 508], "trapped_electrons'_Kohn–Sham_level_eV": {"r²SCAN": -0.48, "HSE06": -1.11, "DD-PBE0": -2.02, "HISS": -1.71, "HSE06, relaxed": -1.13}, "formation_energy_eV": {"r²SCAN": 5.33, "HSE06": 4.85, "DD-PBE0": 4.45, "HISS": 4.68, "HSE06, relaxed": 4.82}, "of_which_the_images'_correction_in_r²SCAN_eV": 0.13, "to_add_for_a_free_energy_eV": {"note": "Those two gases can't be in equilibrium together. In H₂, water sets a far lower potential for O, which wasn't calculated."}}], "level_(+1/−1)_from_the_conduction_edge_eV": {"r²SCAN": 0.97, "HSE06": 0.77, "DD-PBE0": 0.36, "HISS": 0.47, "HSE06, relaxed": 0.73}, "that_level_with_the_lower_forms_one_hop_away_eV": {"r²SCAN": 0.99, "HSE06": 0.82, "DD-PBE0": 0.39, "HISS": 0.45, "HSE06, relaxed": 0.75}, "stable_charge_at_the_conduction_edge,_before_any_hop": {"r²SCAN": "+1", "HSE06": "+1", "DD-PBE0": "+1", "HISS": "+1", "HSE06, relaxed": "+1"}, "those_methods_agree_on_it": true, "formation_energy_of_this_site's_vacancy_with_no_H,_before_any_settling_elsewhere,_by_charge_eV": {"+2": {"r²SCAN": 4.28, "HSE06": 4.5, "DD-PBE0": 5.44, "HISS": 5.78, "HSE06, relaxed": 4.63}, "0": {"r²SCAN": 3.87, "HSE06": 3.53, "DD-PBE0": 3.54, "HISS": 3.65, "HSE06, relaxed": 3.56}}, "energy_of_filling_it_from_H₂,_for_each_H,_with_electrons_at_the_conduction_edge_eV": {"from charge 0 to +1": {"r²SCAN": -0.48, "HSE06": -0.22, "DD-PBE0": 0.19, "HISS": 0.1, "HSE06, relaxed": -0.2}, "from charge +2 to +1": {"r²SCAN": -0.89, "HSE06": -1.18, "DD-PBE0": -1.71, "HISS": -2.03, "HSE06, relaxed": -1.27}}, "note_on_the_runs": "A run of rough relaxations has up to four, with the time of all and the steps of the longest.", "run_times": ["rough r²SCAN relaxations of a search, in our DFT code, 13 runs (174 atoms): 38 to 230 s each on 8 vCPUs (AMD EPYC).", "relaxations with a learned potential, and not DFT, 2 runs (174 atoms): 4 to 8 s each on one shared H100.", "rough r²SCAN relaxations of a search, in our DFT code, 33 runs (174 atoms): 219 to 2,951 s each on 4 vCPUs (AMD EPYC, Intel Xeon).", "r²SCAN relaxation and single point, in our DFT code, 5 runs (174 atoms): 216 to 758 s each on 8 vCPUs (AMD EPYC, Intel Xeon).", "single points in HSE06, DD-PBE0, HISS, with the search for lower states, in our DFT code, 3 runs (174 atoms): 41 to 43 s each on one H100.", "HSE06 relaxation and single point, in our DFT code, 3 runs (174 atoms): 24 to 32 s each on one H100.", "r²SCAN force constants by finite differences, in our DFT code, 3 runs (174 atoms): 170 to 349 s each on 8 vCPUs (AMD EPYC, Intel Xeon).", "the molecule O₂ in each method, in our DFT code (2 atoms): 42 s on one H200.", "the molecule H₂ in each method, in our DFT code (2 atoms): 59 s on one H200.", "single points in r²SCAN, HSE06, DD-PBE0, HISS, with the search for lower states, in our DFT code (174 atoms): 139 s on one H100.", "single points in HSE06, with the search for lower states, in our DFT code (174 atoms): 41 s on one H100."]}